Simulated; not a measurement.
{"material": "amorphous Hf₄₃Si₂₆Al₂₅Zr₆ oxide", "family": "amorphous high-κ oxides", "design": {"base": "Hf", "second": "Zr", "second_percent": 6, "third": "Al", "third_percent": 25, "fourth": "Si", "fourth_percent": 26, "nitrogen": 0}, "nominal_atomic_percent": {"Al": 8.7, "Hf": 14.96, "O": 65.22, "Si": 9.04, "Zr": 2.09}, "method": "One cell of this glass, which learned potentials quenched from the melt and DFT then relaxed. One cell's values scatter about the glass's. Springs kept the hot anions from pairing. So fast a quench leaves more disorder than a real glass has, and the composition may really crystallise or unmix. VASP then calculated the cells in r²SCAN+rVV10 at one k-point, without spin. A cell counts as relaxed if no force is over 0.15 eV/Å. A learned potential proposes how the ions follow a strain or a field, and directions in which it slides are pinned. That can leave one cell's modulus a fifth too high. The moduli are Voigt's averages, an upper bound. Neighbours are counted within 1.32 times the cation's usual distance to its three nearest anions, and their means are over the cations. The mean bond length averages each kind of bond's median. The formation energy is from the elements' crystals and molecules, whose runs had their own cutoff and k-meshes, with no correction. The electrons' responses are plain r²SCAN's. The spectrum is of independent electrons on a finer mesh, with the empty bands raised by HSE06's shift. Tauc's line is fitted where α is 30,000 to 200,000 per cm, and no gap is given where it ends well below the cells' lowest transitions. The index is at 633 nm, from ε∞ in a finite field, with that spectrum's dispersion.", "check_against_measurements": {"summary": "Against measurements on dense films and bulk glasses of oxides and oxynitrides, this method's mean error, and its root-mean-square error in a change, were: density 1% low and 5% (45 cases); Young's modulus 18% low and 21% (29 cases); index 1% high and 3% (34 cases); dielectric constant κ 3% low and 37% (76 cases); Tauc gap 13% low and 23% (31 cases, and 1 with no value). Over amorphous materials of all sorts, they were 1% high and 2% for 50 bond lengths, and 1% high and 13% for 53 coordination numbers. No formation energy or thermal conductivity was compared.", "properties": {"density": {"bar": "met", "least_change_taken_as_resolved": "12%"}, "Young's modulus": {"bar": "missed, with an error in a change of 21% (23% among films), against a bar of 11% and 64% for predicting no change", "least_change_taken_as_resolved": "26%"}, "refractive index": {"bar": "missed, with an error in a change of 4.1% among films, against a bar of 3.5% and 19% for predicting no change", "least_change_taken_as_resolved": "7%"}, "dielectric constant κ": {"bar": "missed, with an error in a change of 37% (45% among films), against a bar of 15% and 90% for predicting no change", "least_change_taken_as_resolved": "57%"}, "Tauc gap": {"bar": "missed, with an error in a change of 23%, against a bar of 9% and 39% for predicting no change", "least_change_taken_as_resolved": "26%"}, "mean bond length": {"bar": "missed, with an error in a change of 2.7% among films, against a bar of 2% and 22% for predicting no change", "least_change_taken_as_resolved": "4%"}, "mean coordination number": {"bar": "missed, with an error in a change of 13% (15% among films), against a bar of 10% and 69% for predicting no change", "least_change_taken_as_resolved": "17%"}}}, "atoms_in_the_cell": {"Al": 8, "Hf": 15, "O": 64, "Si": 9, "Zr": 2}, "density_g_per_cm3": 6.048, "youngs_modulus_gpa": 111.992, "mean_coordination": 5.206, "mean_bond_length_angstrom": 1.946, "formation_energy_ev_per_atom": -3.413, "bulk_modulus_gpa": 91.157, "shear_modulus_gpa": 43.232, "failures": [], "structure_from_the_learned_potential": {"cubic_cell_side_angstrom": 10.624, "positions_angstrom": {"Al": [[1.036, 0.27, 2.104], [6.992, 6.583, 0.612], [7.488, 9.45, 9.799], [7.754, 3.877, 1.006], [8.701, 0.818, 0.711], [9.536, 2.851, 9.219], [9.085, 2.565, 6.21], [8.548, 7.128, 3.19]], "Hf": [[9.568, 10.224, 7.796], [4.056, 10.01, 3.812], [4.6, 6.963, 5.637], [6.643, 9.46, 6.343], [3.859, 2.005, 5.824], [9.404, 10.445, 4.106], [9.378, 6.55, 9.261], [2.227, 1.506, 9.604], [0.95, 2.828, 4.537], [2.055, 9.806, 6.976], [3.912, 7.466, 1.847], [1.18, 8.973, 10.098], [3.452, 2.241, 2.567], [4.393, 7.925, 9.19], [1.122, 3.956, 7.752]], "O": [[2.021, 6.543, 1.997], [4.873, 6.333, 3.434], [10.249, 8.481, 8.849], [5.284, 8.111, 7.298], [4.055, 6.08, 8.466], [5.166, 4.147, 9.925], [7.842, 7.738, 10.116], [0.681, 2.668, 9.323], [2.971, 0.226, 2.383], [5.194, 9.174, 2.222], [2.93, 8.344, 3.443], [2.974, 3.074, 4.386], [6.631, 5.236, 1.824], [8.782, 6.666, 7.38], [3.583, 0.712, 8.249], [8.394, 10.407, 5.933], [5.955, 5.671, 6.13], [1.106, 5.935, 7.379], [8.697, 2.504, 0.061], [7.727, 9.318, 8.028], [0.611, 8.944, 1.429], [7.368, 7.8, 2.073], [2.631, 8.698, 8.58], [9.873, 4.512, 8.666], [0.648, 6.75, 10.289], [2.976, 3.594, 8.607], [9.833, 1.736, 4.844], [7.885, 3.827, 6.052], [5.829, 1.708, 9.311], [5.325, 3.136, 6.454], [8.129, 5.331, 10.537], [0.526, 6.798, 5.072], [9.21, 1.796, 7.78], [5.567, 9.759, 9.397], [5.684, 0.432, 6.958], [4.264, 4.061, 2.199], [10.422, 3.809, 6.165], [2.836, 5.236, 10.593], [1.449, 0.363, 0.336], [5.303, 7.077, 0.282], [9.913, 6.398, 2.348], [6.401, 2.67, 1.078], [6.098, 4.009, 4.103], [5.398, 8.734, 4.871], [1.369, 2.064, 2.682], [2.627, 7.984, 6.157], [7.412, 10.128, 3.485], [9.724, 0.557, 2.107], [3.808, 2.07, 0.353], [9.481, 8.451, 3.809], [3.079, 8.323, 0.253], [8.157, 6.153, 4.525], [0.787, 10.08, 3.714], [0.568, 4.522, 1.101], [7.268, 10.217, 0.886], [8.891, 3.883, 2.326], [1.882, 2.431, 6.498], [0.326, 4.509, 3.779], [4.707, 1.348, 3.975], [0.235, 9.759, 6.299], [3.019, 5.638, 5.58], [8.95, 10.581, 9.819], [3.189, 0.052, 5.576], [1.03, 0.073, 8.563]], "Si": [[5.312, 2.65, 10.547], [6.814, 9.373, 2.215], [5.454, 4.877, 2.906], [1.808, 6.577, 6.057], [6.313, 4.168, 5.702], [10.193, 4.765, 2.377], [3.798, 4.786, 9.36], [1.488, 5.774, 0.656], [5.188, 0.475, 8.516]], "Zr": [[0.825, 8.031, 3.176], [9.439, 5.699, 5.871]]}}, "structure_relaxed_by_dft": {"cubic_cell_side_angstrom": 10.611, "positions_angstrom": {"Al": [[1.048, 0.261, 2.095], [6.989, 6.573, 0.611], [7.489, 9.444, 9.783], [7.741, 3.866, 1.015], [8.695, 0.818, 0.711], [9.501, 2.867, 9.206], [9.08, 2.561, 6.19], [8.54, 7.125, 3.188]], "Hf": [[9.552, 10.231, 7.776], [4.052, 9.995, 3.809], [4.583, 6.957, 5.626], [6.648, 9.442, 6.318], [3.873, 1.983, 5.828], [9.404, 10.436, 4.103], [9.365, 6.555, 9.243], [2.212, 1.514, 9.573], [0.967, 2.822, 4.534], [2.037, 9.795, 6.954], [3.906, 7.448, 1.843], [1.177, 8.973, 10.084], [3.458, 2.229, 2.569], [4.391, 7.922, 9.178], [1.114, 3.948, 7.745]], "O": [[2.012, 6.531, 2.007], [4.871, 6.325, 3.438], [10.236, 8.476, 8.836], [5.28, 8.107, 7.287], [4.038, 6.083, 8.447], [5.165, 4.148, 9.912], [7.836, 7.732, 10.104], [0.656, 2.672, 9.306], [2.978, 0.218, 2.366], [5.185, 9.161, 2.214], [2.935, 8.319, 3.458], [2.988, 3.056, 4.387], [6.627, 5.225, 1.826], [8.754, 6.69, 7.365], [3.586, 0.728, 8.231], [8.378, 10.428, 5.929], [5.942, 5.67, 6.136], [1.112, 5.928, 7.392], [8.676, 2.503, 0.065], [7.712, 9.322, 8.016], [0.635, 8.94, 1.434], [7.361, 7.788, 2.066], [2.641, 8.725, 8.576], [9.839, 4.524, 8.632], [0.645, 6.744, 10.277], [2.963, 3.585, 8.614], [9.842, 1.73, 4.84], [7.886, 3.833, 6.045], [5.838, 1.713, 9.295], [5.331, 3.126, 6.469], [8.124, 5.319, 10.531], [0.51, 6.78, 5.074], [9.198, 1.807, 7.766], [5.564, 9.753, 9.386], [5.674, 0.428, 6.935], [4.256, 4.058, 2.196], [10.419, 3.803, 6.15], [2.848, 5.244, 10.591], [1.442, 0.367, 0.324], [5.301, 7.069, 0.28], [9.894, 6.383, 2.346], [6.384, 2.659, 1.092], [6.088, 3.995, 4.11], [5.387, 8.726, 4.861], [1.376, 2.052, 2.682], [2.614, 7.971, 6.161], [7.401, 10.105, 3.49], [9.719, 0.545, 2.105], [3.798, 2.064, 0.34], [9.475, 8.443, 3.805], [3.064, 8.286, 0.249], [8.129, 6.166, 4.529], [0.801, 10.071, 3.715], [0.562, 4.511, 1.091], [7.266, 10.204, 0.881], [8.876, 3.861, 2.34], [1.887, 2.418, 6.504], [0.347, 4.501, 3.768], [4.722, 1.333, 3.977], [0.215, 9.721, 6.275], [3.008, 5.624, 5.564], [8.952, 10.575, 9.805], [3.178, 0.045, 5.566], [1.016, 0.091, 8.532]], "Si": [[5.305, 2.646, 10.534], [6.806, 9.357, 2.209], [5.449, 4.867, 2.91], [1.796, 6.562, 6.054], [6.306, 4.166, 5.709], [10.18, 4.748, 2.377], [3.795, 4.786, 9.348], [1.487, 5.768, 0.658], [5.191, 0.481, 8.497]], "Zr": [[0.831, 8.016, 3.183], [9.404, 5.685, 5.876]]}}, "run_times": ["melt and quench on the learned potential PET-MAD-S 1.6 (with VASP's single points, to correct its pressure), 6 runs (98 to 103 atoms): 3,108 to 5,863 s each on 4 vCPUs (AMD EPYC, Intel Xeon).", "r²SCAN+rVV10 relaxation in VASP, 6 runs (98 to 103 atoms): 214 to 375 s each on 16 vCPUs (AMD EPYC, Intel Xeon).", "r²SCAN response to a field in VASP, 4 runs (98 to 103 atoms): 793 to 1,730 s each on 16 vCPUs (AMD EPYC, Intel Xeon).", "r²SCAN+rVV10 force constants in VASP, 4 runs (98 to 103 atoms): 403 to 658 s each on 16 vCPUs (AMD EPYC, Intel Xeon).", "r²SCAN+rVV10 elastic constants in VASP, 6 runs (98 to 103 atoms): 822 to 1,163 s each on 16 vCPUs (AMD EPYC, Intel Xeon).", "HSE06 levels in VASP, 4 runs (98 to 103 atoms): 103 to 247 s each on 16 vCPUs (Intel Xeon).", "r²SCAN optical spectrum in VASP, 4 runs (98 to 103 atoms): 477 to 585 s each on 16 vCPUs (Intel Xeon)."]}